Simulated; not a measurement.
{"formula": "La2ScAu3Al4", "space_group": "P-4m2", "property": "Bader charges", "method": {"name": "r²SCAN, with Bader's analysis of the density", "program": "our DFT code", "known_error": "In our tests on over 100 crystals, our DFT code's and VASP's mean charges of an element differed by 0.01 e in the median, and by about 0.3 e at most, in perchlorates, where our DFT code's match a calculation with all the electrons."}, "notes": ["Sites are numbered by element in the order of the structure's list, and are given only where an element's atoms differ by 0.05 e or more.", "A Bader charge is not an oxidation state: in a salt it's usually smaller, and in an alloy it also counts how the atoms share the space.", "Our own script averages the atoms' charges, and gives any maximum of the density on a bond between two like atoms of a non-metal or metalloid to those atoms.", "Electrons between the atoms, as in an electride, count as an atom's unless the density has a maximum there.", "The values leave out spin–orbit coupling."], "values": {"mean_charges_e": {"La": 1.51, "Sc": 1.39, "Au": -2.67, "Al": 0.9}, "charges_of_unlike_sites_e": {"Au1": -2.16, "Au2": -2.93, "Al1": 1.62, "Al2": 1.61, "Al3": 0.19}, "mean_basin_volumes_Å3": {"La": 23.1, "Sc": 13.0, "Au": 34.3, "Al": 13.6}}, "structure": {"cell": {"a": 4.357, "c": 11.41}, "sites": [["La", "2g", 0, 0.5, 0.2597], ["Sc", "1a", 0, 0, 0], ["Au", "1b", 0.5, 0.5, 0], ["Au", "2g", 0, 0.5, 0.624], ["Al", "1c", 0.5, 0.5, 0.5], ["Al", "1d", 0, 0, 0.5], ["Al", "2g", 0, 0.5, 0.8472]], "relaxed_in": "r²SCAN", "starting_structure": "a calculated one from the Alexandria database"}, "ground_state": {"method": "r²SCAN", "program": "our DFT code", "energy_above_hull_meV_per_atom": 67, "magnetic_order": "none"}, "run_times": {"this_property": ["Our DFT code, r²SCAN single point with Bader charges (10 atoms, 384 k-points): 29 s on 4 vCPUs (AMD EPYC)."]}}